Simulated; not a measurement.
{"formula": "Y3Mg2RhIr2In", "space_group": "Amm2", "property": "surface energy and work function", "of": {"face": "(0 3 1)", "terminations": ["half a plane of Mg, with MgIn at 0.96 Å beneath it as cut", "half a plane of Mg, with 2 Y at 0.30 Å beneath it as cut"]}, "method": {"name": "r²SCAN on a slab", "program": "dft", "known_error": "In our r²SCAN tests, work functions were 0.2 eV too low on average and up to 0.7 (37 faces of 16 crystals), and five elements' mean surface energies within 21% of measurement; compounds' are untested."}, "notes": ["The surface stress is rough: in our test on one face of a metal, it went from 0.8 to 1.9 N/m with the mesh and the thickness.", "The cut leaves half of one plane on each side, and a face that ends in a whole plane can have very different values.", "The slab's two sides differ, so its energy and stress are their means, and any pair of numbers is in the order of the terminations.", "The slab is bare and stoichiometric. A learned potential (PET-OMat) chose its cut and starting positions, from which r²SCAN relaxed it, with its middle held. A reconstruction may have been missed, and no other thickness was tried.", "The values leave out spin–orbit coupling."], "structure": {"cell": {"a": 3.998, "b": 12.688, "c": 7.356}, "sites": [["Y", "2a", 0, 0, 0], ["Y", "4d", 0, 0.2049, 0.3776], ["Mg", "4e", 0.5, 0.1231, 0.7096], ["Rh", "2a", 0, 0, 0.5874], ["Ir", "4e", 0.5, 0.1683, 0.0824], ["In", "2b", 0.5, 0, 0.3387]], "relaxed_in": "r²SCAN", "starting_structure": "a calculated one from the Open Quantum Materials Database", "slab": {"atoms": 54, "thickness_A": 11.0, "surface_cell": {"a": 4.0, "b": 25.45, "gamma": 90.0}}}, "values": {"mean_surface_energy_J_per_m2": 1.27, "work_function_eV": [3.7, 2.85], "mean_tensile_surface_stress_averaged_over_directions_N_per_m": 1.9, "outer_atoms_move_out_from_slab_middle_A": [{"Mg": -0.12}, {"Mg": 0.11}]}, "ground_state": {"method": "r²SCAN", "program": "dft", "energy_above_hull_meV_per_atom": 24, "magnetic_order": "none"}, "notes_on_the_results": {"notes": ["The cut breaks 13.8 Y–Mg (3.21 to 3.32 Å), 7.9 Y–In (3.19 to 3.29 Å), 7.9 Y–Ir (2.98 to 2.99 Å), 3.9 Mg–Ir (2.80 to 2.81 Å), 2.0 Ir–In (2.85 Å), 2.0 Mg–Rh (2.69 Å), 2.0 Y–Rh (3.02 Å), 1.0 Mg–In (3.14 Å) and 1.0 Mg–Mg (3.12 Å) bonds per nm², for the two new faces together.", "Another cut of this face gives 1.23 J/m², as the mean of its two sides."]}, "run_times": {"this_property": ["The learned potential PET-OMat, first guess at the structure, which DFT may not use (9 atoms): 11 s on 4 vCPUs (AMD EPYC).", "The learned potential PET-OMat, screening and relaxations of candidate slabs, 4 runs (at most 112 atoms): from 42 s (1 face) to 3.2 min (12 faces) on 16 vCPUs, summing to 5.4 min.", "r²SCAN relaxation in a fixed cell, 7 runs (cell with vacuum): from 18 s (18 atoms, 50 k-points, 4 steps) to 4.6 min (54 atoms, 20 k-points, 6 steps) on 16 vCPUs, summing to 8.7 min.", "r²SCAN single point, 12 runs: from 22 s (9 atoms, 1,232 k-points) to 4.6 min (54 atoms, 42 k-points, cell with vacuum) on 16 vCPUs, summing to 13 min.", "Together these used 7.3 vCPU-hours.", "These runs were for 7 cuts of its faces together."]}}